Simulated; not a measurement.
{"material": "amorphous Si₀.₉Hf₀.₁O₁.₄₅N₀.₃₆ on 4H-SiC", "family": "amorphous insulators on GaN and silicon carbide", "design": {"channel": "4H-SiC", "host": "Si", "guest": "Hf", "share": 0.1, "nitrogen": 0.2}, "what": "one periodic stack of amorphous Si₀.₉Hf₀.₁O₁.₄₅N₀.₃₆ and 4H-SiC(0001), with two interfaces", "formula": "Hf4C120H24N16O66Si155", "method": "Quenched from the melt with the learned potential PET-MAD, and partly relaxed in r²SCAN with the channel's inner planes held. The barriers use this stack's line-up, HSE06 edges for the channel, and dielectric-dependent PBE0 edges for the vibrating glass. The channel is two mirrored halves, whose backs are capped with hydrogen and face each other across a gap.", "check_against_measurements": {"summary": "Barriers for holes were compared with 18 photoemission values from three groups, mostly of simple oxides on GaN. A change of insulator within one group's values was 0.63 eV off, against 1.03 eV for predicting no change, but among the metal oxides alone it was hardly better than predicting no change. Barriers for electrons failed the same check (1.6 eV off, no better than no change), and oxynitrides, the interface's own dipole and the other properties are unchecked.", "properties": {"barrier for holes": {"bar": "missed, with an error in a change of 0.63 eV, where 0.5 was allowed and predicting no change gives 1.03", "least_change_taken_as_resolved": "0.65 eV"}}, "failed": {"barrier for electrons": "an error in a change of 1.63 eV, against a bar of 0.50 and 1.60 for predicting no change"}}, "known_limit": "Against 12 measured cases on GaN and SiC, ten of this method's conduction edges were within about 0.8 eV, as often high as low. MgO's was about 3 eV too low, and that of an oxide of Al and Ti 1.5 eV too high. So a change in the barrier for electrons between insulators was no better than predicting none.", "caveats": ["By our own rule, a cell is partly crystallised if its cations' strongest Bragg peak is over half a perfect crystal's. Glassy ones have 0.15 to 0.4 of it, and some lie between.", "The hybrid's gaps of these glasses can miss those of real films by about 2 eV either way. Silica's is 9.9 eV against a measured 8.9 (Afanas'ev and Stesmans, 2000), and MgO's barriers on GaN are 2.3 eV for holes and 0.1 for electrons, against a measured 1.2 and 2.8 (Supardan and colleagues, 2019)."], "against_photoemission": "This very pair wasn't compared. In the check's SiO₂ on 4H-SiC, the insulator's conduction edge over the channel's valence edge is 0.13 eV above one group's measured value, and the barrier for holes is 0.88 eV above one group's measured value. Nitrogen moves the valence edge, and this design may miss by another amount.", "quench_ps": 13.8, "partly_crystallised": false, "strongest_bragg_peak_of_the_cations": 0.213, "barriers_ev": {"electrons": 2.735, "holes": 1.713}, "r2scan_gap_at_one_k_point_ev": 2.681, "largest_force_left_ev_angstrom": 0.043, "structure_from_learned_potential": {"lattice_angstrom": [[9.228, 5.328, 0.0], [-9.228, 5.328, 0.0], [0.0, 0.0, 45.614]], "sites_fractional": [["Si", 0.0077, 0.5058, 0.6026], ["Si", 0.166, 0.8307, 0.6014], ["Si", 0.9977, 0.9979, 0.5982], ["Si", 0.1645, 0.328, 0.6011], ["Si", 0.3323, 0.6683, 0.6009], ["Si", 0.3278, 0.1626, 0.5998], ["Si", 0.4942, 0.4928, 0.6017], ["Si", 0.6628, 0.8304, 0.5986], ["Si", 0.5007, 0.997, 0.6005], ["Si", 0.6654, 0.333, 0.6005], ["Si", 0.8313, 0.667, 0.6011], ["Si", 0.8364, 0.1713, 0.6044], ["C", 0.1675, 0.6675, 0.5862], ["C", 0.3333, 0.9983, 0.5878], ["C", 0.1651, 0.1653, 0.585], ["C", 0.3308, 0.4985, 0.5883], ["C", 0.4977, 0.8317, 0.5854], ["C", 0.4976, 0.3298, 0.587], ["C", 0.6627, 0.6617, 0.5873], ["C", 0.831, 0.0015, 0.5877], ["C", 0.6681, 0.1666, 0.5884], ["C", 0.8353, 0.5002, 0.5887], ["C", 0.9992, 0.8308, 0.587], ["C", 0.0005, 0.3348, 0.5887], ["Si", 0.1668, 0.6667, 0.5454], ["Si", 0.3332, 0.9993, 0.5458], ["Si", 0.1666, 0.1668, 0.5447], ["Si", 0.3328, 0.4998, 0.5461], ["Si", 0.499, 0.8329, 0.5449], ["Si", 0.4994, 0.3328, 0.5455], ["Si", 0.6656, 0.6653, 0.5456], ["Si", 0.8328, 0.0013, 0.5458], ["Si", 0.6674, 0.1666, 0.5462], ["Si", 0.8342, 0.5002, 0.5462], ["Si", 0.0, 0.8325, 0.5455], ["Si", 0.9998, 0.3336, 0.5464], ["C", 0.1667, 0.5, 0.5319], ["C", 0.3333, 0.8333, 0.5319], ["C", 0.1667, 1.0, 0.5319], ["C", 0.3333, 0.3333, 0.5319], ["C", 0.5, 0.6667, 0.5319], ["C", 0.5, 0.1667, 0.5319], ["C", 0.6667, 0.5, 0.5319], ["C", 0.8333, 0.8333, 0.5319], ["C", 0.6667, 1.0, 0.5319], ["C", 0.8333, 0.3333, 0.5319], ["C", 0.0, 0.6667, 0.5319], ["C", 0.0, 0.1667, 0.5319], ["Si", 0.1667, 0.5, 0.4904], ["Si", 0.3333, 0.8333, 0.4904], ["Si", 0.1667, 1.0, 0.4904], ["Si", 0.3333, 0.3333, 0.4904], ["Si", 0.5, 0.6667, 0.4904], ["Si", 0.5, 0.1667, 0.4904], ["Si", 0.6667, 0.5, 0.4904], ["Si", 0.8333, 0.8333, 0.4904], ["Si", 0.6667, 1.0, 0.4904], ["Si", 0.8333, 0.3333, 0.4904], ["Si", 0.0, 0.6667, 0.4904], ["Si", 0.0, 0.1667, 0.4904], ["C", 0.1667, 0.6667, 0.4766], ["C", 0.3333, 0.0, 0.4766], ["C", 0.1667, 0.1667, 0.4766], ["C", 0.3333, 0.5, 0.4766], ["C", 0.5, 0.8333, 0.4766], ["C", 0.5, 0.3333, 0.4766], ["C", 0.6667, 0.6667, 0.4766], ["C", 0.8333, 0.0, 0.4766], ["C", 0.6667, 0.1667, 0.4766], ["C", 0.8333, 0.5, 0.4766], ["C", 0.0, 0.8333, 0.4766], ["C", 0.0, 0.3333, 0.4766], ["Si", 0.1667, 0.6667, 0.4352], ["Si", 0.3333, 0.0, 0.4352], ["Si", 0.1667, 0.1667, 0.4352], ["Si", 0.3333, 0.5, 0.4352], ["Si", 0.5, 0.8333, 0.4352], ["Si", 0.5, 0.3333, 0.4352], ["Si", 0.6667, 0.6667, 0.4352], ["Si", 0.8333, 0.0, 0.4352], ["Si", 0.6667, 0.1667, 0.4352], ["Si", 0.8333, 0.5, 0.4352], ["Si", 0.0, 0.8333, 0.4352], ["Si", 0.0, 0.3333, 0.4352], ["C", 1.0, 0.5, 0.4215], ["C", 0.1667, 0.8333, 0.4215], ["C", 0.0, 0.0, 0.4215], ["C", 0.1667, 0.3333, 0.4215], ["C", 0.3333, 0.6667, 0.4215], ["C", 0.3333, 0.1667, 0.4215], ["C", 0.5, 0.5, 0.4215], ["C", 0.6667, 0.8333, 0.4215], ["C", 0.5, 1.0, 0.4215], ["C", 0.6667, 0.3333, 0.4215], ["C", 0.8333, 0.6667, 0.4215], ["C", 0.8333, 0.1667, 0.4215], ["Si", 1.0, 0.5, 0.38], ["Si", 0.1667, 0.8333, 0.38], ["Si", 0.0, 0.0, 0.38], ["Si", 0.1667, 0.3333, 0.38], ["Si", 0.3333, 0.6667, 0.38], ["Si", 0.3333, 0.1667, 0.38], ["Si", 0.5, 0.5, 0.38], ["Si", 0.6667, 0.8333, 0.38], ["Si", 0.5, 1.0, 0.38], ["Si", 0.6667, 0.3333, 0.38], ["Si", 0.8333, 0.6667, 0.38], ["Si", 0.8333, 0.1667, 0.38], ["C", 0.1667, 0.6667, 0.3662], ["C", 0.3333, 0.0, 0.3662], ["C", 0.1667, 0.1667, 0.3662], ["C", 0.3333, 0.5, 0.3662], ["C", 0.5, 0.8333, 0.3662], ["C", 0.5, 0.3333, 0.3662], ["C", 0.6667, 0.6667, 0.3662], ["C", 0.8333, 0.0, 0.3662], ["C", 0.6667, 0.1667, 0.3662], ["C", 0.8333, 0.5, 0.3662], ["C", 0.0, 0.8333, 0.3662], ["C", 0.0, 0.3333, 0.3662], ["H", 0.1667, 0.6667, 0.3427], ["H", 0.3333, 0.0, 0.3427], ["H", 0.1667, 0.1667, 0.3427], ["H", 0.3333, 0.5, 0.3427], ["H", 0.5, 0.8333, 0.3427], ["H", 0.5, 0.3333, 0.3427], ["H", 0.6667, 0.6667, 0.3427], ["H", 0.8333, 0.0, 0.3427], ["H", 0.6667, 0.1667, 0.3427], ["H", 0.8333, 0.5, 0.3427], ["H", 0.0, 0.8333, 0.3427], ["H", 0.0, 0.3333, 0.3427], ["Si", 0.9966, 0.5025, 0.0021], ["Si", 0.1748, 0.8419, 0.001], ["Si", 0.0071, 0.0109, 0.9964], ["Si", 0.1717, 0.3415, 0.0], ["Si", 0.3247, 0.6689, 0.0024], ["Si", 0.3412, 0.1764, 0.0], ["Si", 0.4995, 0.5094, 0.0016], ["Si", 0.6585, 0.8353, 0.9981], ["Si", 0.5051, 0.0056, 0.0016], ["Si", 0.6642, 0.339, 0.0], ["Si", 0.8413, 0.6751, 0.9991], ["Si", 0.8348, 0.1778, 0.9988], ["C", 0.1615, 0.671, 0.0153], ["C", 0.3389, 0.0086, 0.0142], ["C", 0.1702, 0.1726, 0.0124], ["C", 0.3328, 0.5059, 0.0157], ["C", 0.497, 0.8352, 0.0147], ["C", 0.5021, 0.3424, 0.0142], ["C", 0.6718, 0.6751, 0.0122], ["C", 0.8336, 0.0051, 0.0098], ["C", 0.6693, 0.174, 0.0144], ["C", 0.831, 0.505, 0.0143], ["C", 0.0059, 0.844, 0.0122], ["C", 0.003, 0.3371, 0.0139], ["Si", 0.1656, 0.6673, 0.0561], ["Si", 0.3343, 0.0016, 0.0555], ["Si", 0.1669, 0.1673, 0.0546], ["Si", 0.3329, 0.5006, 0.0561], ["Si", 0.4998, 0.8334, 0.0556], ["Si", 0.5005, 0.3348, 0.0555], ["Si", 0.6679, 0.6685, 0.0547], ["Si", 0.8335, 0.0009, 0.0538], ["Si", 0.6675, 0.1682, 0.0554], ["Si", 0.8324, 0.5009, 0.0554], ["Si", 0.001, 0.8356, 0.0546], ["Si", 0.0005, 0.3336, 0.0553], ["C", 0.1667, 0.5, 0.0689], ["C", 0.3333, 0.8333, 0.0689], ["C", 0.1667, 1.0, 0.0689], ["C", 0.3333, 0.3333, 0.0689], ["C", 0.5, 0.6667, 0.0689], ["C", 0.5, 0.1667, 0.0689], ["C", 0.6667, 0.5, 0.0689], ["C", 0.8333, 0.8333, 0.0689], ["C", 0.6667, 1.0, 0.0689], ["C", 0.8333, 0.3333, 0.0689], ["C", 0.0, 0.6667, 0.0689], ["C", 0.0, 0.1667, 0.0689], ["Si", 0.1667, 0.5, 0.1104], ["Si", 0.3333, 0.8333, 0.1104], ["Si", 0.1667, 1.0, 0.1104], ["Si", 0.3333, 0.3333, 0.1104], ["Si", 0.5, 0.6667, 0.1104], ["Si", 0.5, 0.1667, 0.1104], ["Si", 0.6667, 0.5, 0.1104], ["Si", 0.8333, 0.8333, 0.1104], ["Si", 0.6667, 1.0, 0.1104], ["Si", 0.8333, 0.3333, 0.1104], ["Si", 0.0, 0.6667, 0.1104], ["Si", 0.0, 0.1667, 0.1104], ["C", 0.1667, 0.6667, 0.1242], ["C", 0.3333, 0.0, 0.1242], ["C", 0.1667, 0.1667, 0.1242], ["C", 0.3333, 0.5, 0.1242], ["C", 0.5, 0.8333, 0.1242], ["C", 0.5, 0.3333, 0.1242], ["C", 0.6667, 0.6667, 0.1242], ["C", 0.8333, 0.0, 0.1242], ["C", 0.6667, 0.1667, 0.1242], ["C", 0.8333, 0.5, 0.1242], ["C", 0.0, 0.8333, 0.1242], ["C", 0.0, 0.3333, 0.1242], ["Si", 0.1667, 0.6667, 0.1656], ["Si", 0.3333, 0.0, 0.1656], ["Si", 0.1667, 0.1667, 0.1656], ["Si", 0.3333, 0.5, 0.1656], ["Si", 0.5, 0.8333, 0.1656], ["Si", 0.5, 0.3333, 0.1656], ["Si", 0.6667, 0.6667, 0.1656], ["Si", 0.8333, 0.0, 0.1656], ["Si", 0.6667, 0.1667, 0.1656], ["Si", 0.8333, 0.5, 0.1656], ["Si", 0.0, 0.8333, 0.1656], ["Si", 0.0, 0.3333, 0.1656], ["C", 1.0, 0.5, 0.1793], ["C", 0.1667, 0.8333, 0.1793], ["C", 0.0, 0.0, 0.1793], ["C", 0.1667, 0.3333, 0.1793], ["C", 0.3333, 0.6667, 0.1793], ["C", 0.3333, 0.1667, 0.1793], ["C", 0.5, 0.5, 0.1793], ["C", 0.6667, 0.8333, 0.1793], ["C", 0.5, 1.0, 0.1793], ["C", 0.6667, 0.3333, 0.1793], ["C", 0.8333, 0.6667, 0.1793], ["C", 0.8333, 0.1667, 0.1793], ["Si", 1.0, 0.5, 0.2208], ["Si", 0.1667, 0.8333, 0.2208], ["Si", 0.0, 0.0, 0.2208], ["Si", 0.1667, 0.3333, 0.2208], ["Si", 0.3333, 0.6667, 0.2208], ["Si", 0.3333, 0.1667, 0.2208], ["Si", 0.5, 0.5, 0.2208], ["Si", 0.6667, 0.8333, 0.2208], ["Si", 0.5, 1.0, 0.2208], ["Si", 0.6667, 0.3333, 0.2208], ["Si", 0.8333, 0.6667, 0.2208], ["Si", 0.8333, 0.1667, 0.2208], ["C", 0.1667, 0.6667, 0.2346], ["C", 0.3333, 0.0, 0.2346], ["C", 0.1667, 0.1667, 0.2346], ["C", 0.3333, 0.5, 0.2346], ["C", 0.5, 0.8333, 0.2346], ["C", 0.5, 0.3333, 0.2346], ["C", 0.6667, 0.6667, 0.2346], ["C", 0.8333, 0.0, 0.2346], ["C", 0.6667, 0.1667, 0.2346], ["C", 0.8333, 0.5, 0.2346], ["C", 0.0, 0.8333, 0.2346], ["C", 0.0, 0.3333, 0.2346], ["H", 0.1667, 0.6667, 0.2581], ["H", 0.3333, 0.0, 0.2581], ["H", 0.1667, 0.1667, 0.2581], ["H", 0.3333, 0.5, 0.2581], ["H", 0.5, 0.8333, 0.2581], ["H", 0.5, 0.3333, 0.2581], ["H", 0.6667, 0.6667, 0.2581], ["H", 0.8333, 0.0, 0.2581], ["H", 0.6667, 0.1667, 0.2581], ["H", 0.8333, 0.5, 0.2581], ["H", 0.0, 0.8333, 0.2581], ["H", 0.0, 0.3333, 0.2581], ["O", 0.3053, 0.6602, 0.8728], ["O", 0.0437, 0.5353, 0.6381], ["Si", 0.4341, 0.3731, 0.885], ["O", 0.5215, 0.9046, 0.8637], ["N", 0.8339, 0.8489, 0.6843], ["Si", 0.395, 0.1576, 0.7113], ["Si", 0.3001, 0.3827, 0.7228], ["O", 0.5549, 0.5289, 0.8719], ["O", 0.1222, 0.1062, 0.6824], ["O", 0.8149, 0.4811, 0.7456], ["Si", 0.0524, 0.0311, 0.9244], ["N", 0.6665, 0.1667, 0.6845], ["O", 0.9461, 0.8595, 0.916], ["O", 0.1972, 0.3627, 0.9639], ["Si", 0.8368, 0.2124, 0.6767], ["Si", 0.3487, 0.0823, 0.8941], ["Hf", 0.1074, 0.1617, 0.7595], ["Si", 0.6042, 0.2518, 0.6671], ["O", 0.7956, 0.603, 0.909], ["O", 0.0092, 0.0077, 0.6337], ["N", 0.3375, 0.6931, 0.6392], ["O", 0.6213, 0.8271, 0.9626], ["N", 0.0215, 0.2725, 0.8447], ["O", 0.4811, 0.3695, 0.9193], ["O", 0.5554, 0.3393, 0.7794], ["O", 0.102, 0.4554, 0.9024], ["Si", 0.2366, 0.7451, 0.9429], ["N", 0.733, 0.1006, 0.8264], ["Si", 0.8158, 0.066, 0.8959], ["O", 0.0724, 0.7028, 0.8153], ["O", 0.6557, 0.9949, 0.7696], ["N", 0.6197, 0.6044, 0.6827], ["Si", 0.6543, 0.7726, 0.6953], ["O", 0.4844, 0.718, 0.7747], ["Si", 0.1509, 0.1446, 0.6481], ["O", 0.8249, 0.6744, 0.6365], ["O", 0.7616, 0.9203, 0.8725], ["O", 0.5081, 0.9806, 0.6366], ["O", 0.6382, 0.8222, 0.6339], ["O", 0.4771, 0.1293, 0.9187], ["O", 0.3263, 0.4131, 0.6878], ["Si", 0.4864, 0.8662, 0.7653], ["O", 0.968, 0.4844, 0.9669], ["Si", 0.9997, 0.5286, 0.8993], ["Si", 0.5037, 0.2612, 0.9411], ["Si", 0.9178, 0.5754, 0.8323], ["N", 0.321, 0.2375, 0.7347], ["O", 0.7958, 0.1871, 0.8789], ["N", 0.2692, 0.3632, 0.8789], ["O", 0.6481, 0.7832, 0.7303], ["Si", 0.719, 0.4882, 0.773], ["O", 0.8461, 0.673, 0.8466], ["O", 0.4788, 0.5219, 0.9664], ["Si", 0.5565, 0.9117, 0.9422], ["Si", 0.8288, 0.3515, 0.9499], ["O", 0.9406, 0.3748, 0.6907], ["O", 0.3041, 0.929, 0.8784], ["O", 0.411, 0.8534, 0.7335], ["Si", 0.1027, 0.2166, 0.8706], ["O", 0.2109, 0.0723, 0.9123], ["O", 0.6585, 0.336, 0.6366], ["O", 0.2722, 0.0693, 0.7794], ["O", 0.381, 0.8785, 0.7897], ["Si", 0.1793, 0.6823, 0.6541], ["Si", 0.2635, 0.5122, 0.8906], ["Hf", 0.7481, 0.6972, 0.8774], ["Si", 0.0693, 0.1842, 0.8185], ["O", 0.8546, 0.3954, 0.916], ["N", 0.2946, 0.6477, 0.9652], ["N", 0.6641, 0.3332, 0.9614], ["O", 0.6706, 0.61, 0.7673], ["O", 0.1661, 0.8149, 0.6373], ["N", 0.9958, 0.1253, 0.9021], ["O", 0.9976, 0.5843, 0.8673], ["Si", 0.4768, 0.4445, 0.6722], ["O", 0.0296, 0.0323, 0.96], ["O", 0.4269, 0.5211, 0.7382], ["O", 0.372, 0.5555, 0.9187], ["O", 0.522, 0.0037, 0.9661], ["O", 0.474, 0.4618, 0.6369], ["O", 0.1592, 0.2948, 0.6367], ["Si", 0.561, 0.6544, 0.7538], ["O", 0.4087, 0.219, 0.8716], ["O", 0.1405, 0.3325, 0.7355], ["O", 0.868, 0.6881, 0.9635], ["N", 0.397, 0.8298, 0.9215], ["Si", 0.419, 0.2066, 0.7634], ["N", 0.074, 0.6786, 0.9232], ["Si", 0.2651, 0.829, 0.7162], ["O", 0.1411, 0.7673, 0.744], ["Si", 0.7992, 0.685, 0.671], ["O", 0.8851, 0.111, 0.6938], ["O", 0.4904, 0.1481, 0.739], ["O", 0.2985, 0.1502, 0.6357], ["Si", 0.7606, 0.0125, 0.7972], ["O", 0.8505, 0.1916, 0.6402], ["Si", 0.662, 0.9414, 0.8452], ["Si", 0.3786, 0.8285, 0.8838], ["O", 0.9948, 0.0007, 0.7318], ["O", 0.817, 0.5394, 0.8013], ["O", 0.205, 0.2754, 0.797], ["Si", 0.9292, 0.7078, 0.9302], ["O", 0.6774, 0.8552, 0.8174], ["N", 0.4834, 0.2862, 0.6835], ["O", 0.8349, 0.2093, 0.9631], ["O", 0.8769, 0.6099, 0.6875], ["Hf", 0.967, 0.5398, 0.7133], ["Si", 0.8521, 0.2525, 0.8452], ["Si", 0.9594, 0.0126, 0.6979], ["O", 0.2045, 0.8459, 0.9656], ["Hf", 0.1889, 0.8456, 0.7856], ["O", 0.2966, 0.9865, 0.7024], ["Si", 0.5057, 0.8336, 0.6495], ["Si", 0.335, 0.5181, 0.9526], ["N", 0.1781, 0.6931, 0.6915], ["O", 0.1136, 0.1072, 0.8461], ["O", 0.37, 0.1929, 0.9648], ["O", 0.547, 0.8301, 0.6833], ["O", 0.8457, 0.3918, 0.8355], ["O", 0.6958, 0.0019, 0.9211], ["N", 0.9403, 0.0819, 0.7921]]}, "structure_after_r2scan": {"lattice_angstrom": [[9.228, 5.328, 0.0], [-9.228, 5.328, 0.0], [0.0, 0.0, 45.614]], "sites_fractional": [["Si", 0.0069, 0.5022, 0.6021], ["Si", 0.1651, 0.8274, 0.6014], ["Si", 0.9969, 0.9946, 0.5982], ["Si", 0.1636, 0.3243, 0.6012], ["Si", 0.3321, 0.6654, 0.6007], ["Si", 0.3273, 0.1595, 0.5997], ["Si", 0.494, 0.4893, 0.6016], ["Si", 0.6628, 0.8276, 0.5985], ["Si", 0.5007, 0.9942, 0.6005], ["Si", 0.6656, 0.3298, 0.6003], ["Si", 0.8307, 0.6634, 0.601], ["Si", 0.836, 0.1674, 0.604], ["C", 0.1671, 0.6649, 0.5861], ["C", 0.333, 0.9954, 0.5879], ["C", 0.1645, 0.1624, 0.585], ["C", 0.3305, 0.4954, 0.5884], ["C", 0.4979, 0.8294, 0.5853], ["C", 0.4976, 0.3269, 0.587], ["C", 0.6625, 0.659, 0.5873], ["C", 0.8307, 0.9984, 0.5875], ["C", 0.6678, 0.1637, 0.5883], ["C", 0.8348, 0.4975, 0.5884], ["C", 0.9985, 0.8279, 0.587], ["C", 0.0001, 0.3318, 0.5885], ["Si", 0.1668, 0.6663, 0.5454], ["Si", 0.3332, 0.9989, 0.5459], ["Si", 0.1665, 0.1664, 0.5448], ["Si", 0.3325, 0.4992, 0.5462], ["Si", 0.499, 0.8325, 0.5449], ["Si", 0.4994, 0.3321, 0.5456], ["Si", 0.6655, 0.6646, 0.5457], ["Si", 0.8327, 0.0007, 0.5458], ["Si", 0.6673, 0.166, 0.5462], ["Si", 0.8342, 0.4997, 0.5462], ["Si", 0.9999, 0.8319, 0.5456], ["Si", 0.9999, 0.3331, 0.5464], ["C", 0.1667, 0.5, 0.5319], ["C", 0.3333, 0.8333, 0.5319], ["C", 0.1667, 1.0, 0.5319], ["C", 0.3333, 0.3333, 0.5319], ["C", 0.5, 0.6667, 0.5319], ["C", 0.5, 0.1667, 0.5319], ["C", 0.6667, 0.5, 0.5319], ["C", 0.8333, 0.8333, 0.5319], ["C", 0.6667, 1.0, 0.5319], ["C", 0.8333, 0.3333, 0.5319], ["C", 0.0, 0.6667, 0.5319], ["C", 0.0, 0.1667, 0.5319], ["Si", 0.1667, 0.5, 0.4904], ["Si", 0.3333, 0.8333, 0.4904], ["Si", 0.1667, 1.0, 0.4904], ["Si", 0.3333, 0.3333, 0.4904], ["Si", 0.5, 0.6667, 0.4904], ["Si", 0.5, 0.1667, 0.4904], ["Si", 0.6667, 0.5, 0.4904], ["Si", 0.8333, 0.8333, 0.4904], ["Si", 0.6667, 1.0, 0.4904], ["Si", 0.8333, 0.3333, 0.4904], ["Si", 0.0, 0.6667, 0.4904], ["Si", 0.0, 0.1667, 0.4904], ["C", 0.1667, 0.6667, 0.4766], ["C", 0.3333, 0.0, 0.4766], ["C", 0.1667, 0.1667, 0.4766], ["C", 0.3333, 0.5, 0.4766], ["C", 0.5, 0.8333, 0.4766], ["C", 0.5, 0.3333, 0.4766], ["C", 0.6667, 0.6667, 0.4766], ["C", 0.8333, 0.0, 0.4766], ["C", 0.6667, 0.1667, 0.4766], ["C", 0.8333, 0.5, 0.4766], ["C", 0.0, 0.8333, 0.4766], ["C", 0.0, 0.3333, 0.4766], ["Si", 0.1667, 0.6667, 0.4352], ["Si", 0.3333, 0.0, 0.4352], ["Si", 0.1667, 0.1667, 0.4352], ["Si", 0.3333, 0.5, 0.4352], ["Si", 0.5, 0.8333, 0.4352], ["Si", 0.5, 0.3333, 0.4352], ["Si", 0.6667, 0.6667, 0.4352], ["Si", 0.8333, 0.0, 0.4352], ["Si", 0.6667, 0.1667, 0.4352], ["Si", 0.8333, 0.5, 0.4352], ["Si", 0.0, 0.8333, 0.4352], ["Si", 0.0, 0.3333, 0.4352], ["C", 1.0, 0.5, 0.4215], ["C", 0.1667, 0.8333, 0.4215], ["C", 0.0, 0.0, 0.4215], ["C", 0.1667, 0.3333, 0.4215], ["C", 0.3333, 0.6667, 0.4215], ["C", 0.3333, 0.1667, 0.4215], ["C", 0.5, 0.5, 0.4215], ["C", 0.6667, 0.8333, 0.4215], ["C", 0.5, 1.0, 0.4215], ["C", 0.6667, 0.3333, 0.4215], ["C", 0.8333, 0.6667, 0.4215], ["C", 0.8333, 0.1667, 0.4215], ["Si", 1.0, 0.5, 0.38], ["Si", 0.1667, 0.8333, 0.38], ["Si", 0.0, 0.0, 0.38], ["Si", 0.1667, 0.3333, 0.38], ["Si", 0.3333, 0.6667, 0.38], ["Si", 0.3333, 0.1667, 0.38], ["Si", 0.5, 0.5, 0.38], ["Si", 0.6667, 0.8333, 0.38], ["Si", 0.5, 1.0, 0.38], ["Si", 0.6667, 0.3333, 0.38], ["Si", 0.8333, 0.6667, 0.38], ["Si", 0.8333, 0.1667, 0.38], ["C", 0.1667, 0.6667, 0.3662], ["C", 0.3333, 0.0, 0.3662], ["C", 0.1667, 0.1667, 0.3662], ["C", 0.3333, 0.5, 0.3662], ["C", 0.5, 0.8333, 0.3662], ["C", 0.5, 0.3333, 0.3662], ["C", 0.6667, 0.6667, 0.3662], ["C", 0.8333, 0.0, 0.3662], ["C", 0.6667, 0.1667, 0.3662], ["C", 0.8333, 0.5, 0.3662], ["C", 0.0, 0.8333, 0.3662], ["C", 0.0, 0.3333, 0.3662], ["H", 0.1667, 0.6667, 0.3427], ["H", 0.3333, 0.0, 0.3427], ["H", 0.1667, 0.1667, 0.3427], ["H", 0.3333, 0.5, 0.3427], ["H", 0.5, 0.8333, 0.3427], ["H", 0.5, 0.3333, 0.3427], ["H", 0.6667, 0.6667, 0.3427], ["H", 0.8333, 0.0, 0.3427], ["H", 0.6667, 0.1667, 0.3427], ["H", 0.8333, 0.5, 0.3427], ["H", 0.0, 0.8333, 0.3427], ["H", 0.0, 0.3333, 0.3427], ["Si", 0.9957, 0.4994, 0.002], ["Si", 0.174, 0.8386, 0.0006], ["Si", 0.0064, 0.0075, 0.9964], ["Si", 0.171, 0.3385, 0.0], ["Si", 0.3246, 0.6662, 0.0023], ["Si", 0.3403, 0.1734, 0.9999], ["Si", 0.4993, 0.5067, 0.0015], ["Si", 0.6587, 0.8332, 0.9981], ["Si", 0.5046, 0.0028, 0.0015], ["Si", 0.6635, 0.3359, 0.0001], ["Si", 0.8408, 0.6721, 0.9988], ["Si", 0.8341, 0.1744, 0.999], ["C", 0.161, 0.6683, 0.0151], ["C", 0.338, 0.0058, 0.0139], ["C", 0.1695, 0.1698, 0.0123], ["C", 0.3327, 0.5035, 0.0156], ["C", 0.4968, 0.833, 0.0147], ["C", 0.5014, 0.34, 0.0142], ["C", 0.6716, 0.6727, 0.012], ["C", 0.8336, 0.0027, 0.0098], ["C", 0.6685, 0.1713, 0.0144], ["C", 0.8306, 0.5028, 0.0142], ["C", 0.0053, 0.8411, 0.012], ["C", 0.0027, 0.3348, 0.0139], ["Si", 0.1653, 0.6668, 0.0559], ["Si", 0.3342, 0.0011, 0.0552], ["Si", 0.1669, 0.1668, 0.0545], ["Si", 0.3328, 0.5003, 0.056], ["Si", 0.4995, 0.8329, 0.0555], ["Si", 0.5005, 0.3344, 0.0553], ["Si", 0.6679, 0.668, 0.0545], ["Si", 0.8335, 0.0004, 0.0538], ["Si", 0.6672, 0.1676, 0.0553], ["Si", 0.8322, 0.5004, 0.0553], ["Si", 0.001, 0.8351, 0.0544], ["Si", 0.0006, 0.3332, 0.0552], ["C", 0.1667, 0.5, 0.0689], ["C", 0.3333, 0.8333, 0.0689], ["C", 0.1667, 1.0, 0.0689], ["C", 0.3333, 0.3333, 0.0689], ["C", 0.5, 0.6667, 0.0689], ["C", 0.5, 0.1667, 0.0689], ["C", 0.6667, 0.5, 0.0689], ["C", 0.8333, 0.8333, 0.0689], ["C", 0.6667, 1.0, 0.0689], ["C", 0.8333, 0.3333, 0.0689], ["C", 0.0, 0.6667, 0.0689], ["C", 0.0, 0.1667, 0.0689], ["Si", 0.1667, 0.5, 0.1104], ["Si", 0.3333, 0.8333, 0.1104], ["Si", 0.1667, 1.0, 0.1104], ["Si", 0.3333, 0.3333, 0.1104], ["Si", 0.5, 0.6667, 0.1104], ["Si", 0.5, 0.1667, 0.1104], ["Si", 0.6667, 0.5, 0.1104], ["Si", 0.8333, 0.8333, 0.1104], ["Si", 0.6667, 1.0, 0.1104], ["Si", 0.8333, 0.3333, 0.1104], ["Si", 0.0, 0.6667, 0.1104], ["Si", 0.0, 0.1667, 0.1104], ["C", 0.1667, 0.6667, 0.1242], ["C", 0.3333, 0.0, 0.1242], ["C", 0.1667, 0.1667, 0.1242], ["C", 0.3333, 0.5, 0.1242], ["C", 0.5, 0.8333, 0.1242], ["C", 0.5, 0.3333, 0.1242], ["C", 0.6667, 0.6667, 0.1242], ["C", 0.8333, 0.0, 0.1242], ["C", 0.6667, 0.1667, 0.1242], ["C", 0.8333, 0.5, 0.1242], ["C", 0.0, 0.8333, 0.1242], ["C", 0.0, 0.3333, 0.1242], ["Si", 0.1667, 0.6667, 0.1656], ["Si", 0.3333, 0.0, 0.1656], ["Si", 0.1667, 0.1667, 0.1656], ["Si", 0.3333, 0.5, 0.1656], ["Si", 0.5, 0.8333, 0.1656], ["Si", 0.5, 0.3333, 0.1656], ["Si", 0.6667, 0.6667, 0.1656], ["Si", 0.8333, 0.0, 0.1656], ["Si", 0.6667, 0.1667, 0.1656], ["Si", 0.8333, 0.5, 0.1656], ["Si", 0.0, 0.8333, 0.1656], ["Si", 0.0, 0.3333, 0.1656], ["C", 1.0, 0.5, 0.1793], ["C", 0.1667, 0.8333, 0.1793], ["C", 0.0, 0.0, 0.1793], ["C", 0.1667, 0.3333, 0.1793], ["C", 0.3333, 0.6667, 0.1793], ["C", 0.3333, 0.1667, 0.1793], ["C", 0.5, 0.5, 0.1793], ["C", 0.6667, 0.8333, 0.1793], ["C", 0.5, 1.0, 0.1793], ["C", 0.6667, 0.3333, 0.1793], ["C", 0.8333, 0.6667, 0.1793], ["C", 0.8333, 0.1667, 0.1793], ["Si", 1.0, 0.5, 0.2208], ["Si", 0.1667, 0.8333, 0.2208], ["Si", 0.0, 0.0, 0.2208], ["Si", 0.1667, 0.3333, 0.2208], ["Si", 0.3333, 0.6667, 0.2208], ["Si", 0.3333, 0.1667, 0.2208], ["Si", 0.5, 0.5, 0.2208], ["Si", 0.6667, 0.8333, 0.2208], ["Si", 0.5, 1.0, 0.2208], ["Si", 0.6667, 0.3333, 0.2208], ["Si", 0.8333, 0.6667, 0.2208], ["Si", 0.8333, 0.1667, 0.2208], ["C", 0.1667, 0.6667, 0.2346], ["C", 0.3333, 0.0, 0.2346], ["C", 0.1667, 0.1667, 0.2346], ["C", 0.3333, 0.5, 0.2346], ["C", 0.5, 0.8333, 0.2346], ["C", 0.5, 0.3333, 0.2346], ["C", 0.6667, 0.6667, 0.2346], ["C", 0.8333, 0.0, 0.2346], ["C", 0.6667, 0.1667, 0.2346], ["C", 0.8333, 0.5, 0.2346], ["C", 0.0, 0.8333, 0.2346], ["C", 0.0, 0.3333, 0.2346], ["H", 0.1667, 0.6667, 0.2581], ["H", 0.3333, 0.0, 0.2581], ["H", 0.1667, 0.1667, 0.2581], ["H", 0.3333, 0.5, 0.2581], ["H", 0.5, 0.8333, 0.2581], ["H", 0.5, 0.3333, 0.2581], ["H", 0.6667, 0.6667, 0.2581], ["H", 0.8333, 0.0, 0.2581], ["H", 0.6667, 0.1667, 0.2581], ["H", 0.8333, 0.5, 0.2581], ["H", 0.0, 0.8333, 0.2581], ["H", 0.0, 0.3333, 0.2581], ["O", 0.3032, 0.6519, 0.873], ["O", 0.0431, 0.529, 0.6377], ["Si", 0.4356, 0.3659, 0.8846], ["O", 0.5195, 0.8945, 0.8632], ["N", 0.8325, 0.8333, 0.6843], ["Si", 0.4016, 0.144, 0.7107], ["Si", 0.2967, 0.3618, 0.7224], ["O", 0.5573, 0.5211, 0.8714], ["O", 0.1217, 0.0936, 0.6824], ["O", 0.8188, 0.4647, 0.746], ["Si", 0.0514, 0.0231, 0.9243], ["N", 0.6718, 0.1607, 0.6847], ["O", 0.9469, 0.8513, 0.9158], ["O", 0.1964, 0.3579, 0.964], ["Si", 0.8401, 0.2018, 0.6764], ["Si", 0.3487, 0.0756, 0.8941], ["Hf", 0.1115, 0.1373, 0.7599], ["Si", 0.6117, 0.2462, 0.6668], ["O", 0.7969, 0.5947, 0.9085], ["O", 0.0079, 0.0035, 0.6336], ["N", 0.3377, 0.6907, 0.6389], ["O", 0.6224, 0.8244, 0.9625], ["N", 0.0217, 0.2558, 0.8439], ["O", 0.4817, 0.3637, 0.919], ["O", 0.5586, 0.3183, 0.7799], ["O", 0.1, 0.4432, 0.9022], ["Si", 0.236, 0.7385, 0.9427], ["N", 0.7358, 0.0847, 0.8255], ["Si", 0.8151, 0.0583, 0.8957], ["O", 0.0724, 0.6851, 0.8146], ["O", 0.6574, 0.9734, 0.7696], ["N", 0.6165, 0.5905, 0.6823], ["Si", 0.6522, 0.7589, 0.6949], ["O", 0.4834, 0.6983, 0.775], ["Si", 0.1496, 0.1389, 0.6483], ["O", 0.8242, 0.6649, 0.6364], ["O", 0.7595, 0.9097, 0.8729], ["O", 0.5097, 0.9769, 0.6367], ["O", 0.6379, 0.818, 0.6337], ["O", 0.4762, 0.1228, 0.9189], ["O", 0.3219, 0.3916, 0.6873], ["Si", 0.4874, 0.8469, 0.7653], ["O", 0.9654, 0.4781, 0.9668], ["Si", 0.9975, 0.5164, 0.8993], ["Si", 0.5028, 0.2555, 0.9411], ["Si", 0.9172, 0.5613, 0.8319], ["N", 0.3286, 0.2241, 0.7343], ["O", 0.7958, 0.1774, 0.8778], ["N", 0.27, 0.3553, 0.8785], ["O", 0.6434, 0.7653, 0.73], ["Si", 0.719, 0.4705, 0.7729], ["O", 0.8497, 0.6628, 0.8468], ["O", 0.4784, 0.5179, 0.9663], ["Si", 0.5567, 0.9077, 0.9422], ["Si", 0.8267, 0.3447, 0.95], ["O", 0.9481, 0.3635, 0.6905], ["O", 0.3047, 0.9222, 0.8784], ["O", 0.411, 0.8344, 0.7335], ["Si", 0.1039, 0.2059, 0.8707], ["O", 0.2103, 0.066, 0.912], ["O", 0.6619, 0.3307, 0.6364], ["O", 0.2734, 0.0524, 0.7781], ["O", 0.3816, 0.8616, 0.7894], ["Si", 0.178, 0.6756, 0.6536], ["Si", 0.2619, 0.5025, 0.8905], ["Hf", 0.7505, 0.6892, 0.8769], ["Si", 0.0696, 0.1636, 0.8187], ["O", 0.8526, 0.3842, 0.916], ["N", 0.2935, 0.6418, 0.965], ["N", 0.6628, 0.3281, 0.9613], ["O", 0.6624, 0.5833, 0.7648], ["O", 0.1633, 0.8085, 0.6373], ["N", 0.9946, 0.1162, 0.902], ["O", 0.9929, 0.5648, 0.8669], ["Si", 0.4743, 0.4297, 0.6718], ["O", 0.0287, 0.0253, 0.9599], ["O", 0.416, 0.5073, 0.737], ["O", 0.3698, 0.5468, 0.9186], ["O", 0.5216, 0.9996, 0.966], ["O", 0.4717, 0.4534, 0.6367], ["O", 0.1565, 0.2885, 0.6368], ["Si", 0.555, 0.6338, 0.7529], ["O", 0.4112, 0.2117, 0.8714], ["O", 0.1367, 0.3039, 0.7355], ["O", 0.8672, 0.6823, 0.9632], ["N", 0.3973, 0.8236, 0.9215], ["Si", 0.4238, 0.19, 0.7628], ["N", 0.0734, 0.669, 0.9227], ["Si", 0.2665, 0.8144, 0.7163], ["O", 0.1432, 0.753, 0.7441], ["Si", 0.7963, 0.6692, 0.671], ["O", 0.8834, 0.095, 0.6929], ["O", 0.4965, 0.1333, 0.7384], ["O", 0.2965, 0.1452, 0.6355], ["Si", 0.7624, 0.9909, 0.7973], ["O", 0.8501, 0.1833, 0.6398], ["Si", 0.6607, 0.9284, 0.8452], ["Si", 0.3783, 0.8206, 0.8838], ["O", 0.9944, 0.982, 0.7314], ["O", 0.8132, 0.5309, 0.8014], ["O", 0.2046, 0.2536, 0.7971], ["Si", 0.929, 0.6992, 0.93], ["O", 0.6748, 0.8362, 0.8183], ["N", 0.4853, 0.2732, 0.6827], ["O", 0.833, 0.2033, 0.9632], ["O", 0.8683, 0.5861, 0.6869], ["Hf", 0.9668, 0.5256, 0.713], ["Si", 0.8537, 0.2388, 0.8439], ["Si", 0.9588, 0.998, 0.6978], ["O", 0.2025, 0.8394, 0.9651], ["Hf", 0.19, 0.8293, 0.7856], ["O", 0.301, 0.9725, 0.7023], ["Si", 0.506, 0.8288, 0.6495], ["Si", 0.3341, 0.5127, 0.9526], ["N", 0.1754, 0.6814, 0.6911], ["O", 0.1165, 0.0932, 0.8472], ["O", 0.3687, 0.1888, 0.9646], ["O", 0.5473, 0.8203, 0.6831], ["O", 0.85, 0.3783, 0.8332], ["O", 0.6943, 0.998, 0.9208], ["N", 0.942, 0.0555, 0.7927]]}, "definitions": "The barrier for holes is the channel's valence edge less the insulator's, and that for electrons is the insulator's conduction edge less the channel's. By our own rule, the glass's valence edge passes over one filled level for every 20 anions, which in oxides usually puts it 0.2 to 0.7 eV under the highest, and with nitrogen can put it further. Its conduction edge passes over up to as many empty levels that are spread over fewer than ten atoms.", "run_times": ["r²SCAN and HSE06 on the channel's crystal (8 atoms): 8 s on 16 vCPUs (Intel Xeon).", "melt, quench and vibrations of the glass with PET-MAD, 6 runs (113 atoms): 2,670 to 3,103 s each on 4 vCPUs (AMD EPYC).", "r²SCAN relaxation of the glass in the DFT code, 6 runs (113 atoms): 217 to 506 s each on 16 vCPUs (Intel Xeon).", "levels of the glass in the DFT code, once with HSE06 and twice with dielectric-dependent PBE0, 6 runs (113 atoms): 261 to 676 s each on 16 vCPUs (Intel Xeon).", "melt and quench of the insulator on the channel with PET-MAD, 10 runs (289 atoms): 1,515 to 3,102 s each on 16 vCPUs (AMD EPYC).", "r²SCAN relaxation of the stack in the DFT code, 10 runs (385 atoms): 220 to 1,001 s each on 16 vCPUs (Intel Xeon)."]}